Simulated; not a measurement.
{"formula": "BaAgSF", "space_group": "P4/nmm", "property": "point defect", "of": {"defect": "Ag vacancy"}, "method": {"name": "DD-RSH-CAM supercell at one k-point, with the atoms held where r²SCAN left them after a search in PBEsol, and corrected for its size", "program": "VASP 6.6.1, with our DFT code for the band gap and the permittivities, and pydefect 0.10.1 for the correction"}, "notes": ["Charges from +1 to −1 were calculated, in a supercell of 48 atoms whose images lie 9.5 Å apart. There, at one mean-value k-point, away from Γ, VASP relaxed six defect structures with PBEsol, and then, with r²SCAN, the best at each charge that the defect held. A relaxation stops, often at its first step in the second functional, once it is predicted to gain under 4 meV more in the first or 8 meV in the second, and that gain is counted. One that runs out of steps may have up to 50 meV left. The size correction (after Kumagai and Oba) uses a static permittivity of 12.3 to 17.7 by axis.", "A shallow level's depth isn't the hybrid's own, since the model takes its mass and permittivity from the study in r²SCAN. In our tests on seven alkali halides, DD-RSH-CAM's gap was within 0.45 eV of the measured one in five, and 0.8 and 1.3 eV too wide in the two fluorides. So this gap may be too wide, and levels may lie nearer one edge or both than is given.", "The remaining notes are on the crystal's structure and ground state.", "r²SCAN puts Cu's and Ag's filled d levels too high, so such a compound's gap is typically 0.6 to 1.1 eV too narrow, and can close."], "caution": "Some of these results are doubtful; see the notes after them.", "structure": {"origin_choice": 2, "cell": {"a": 4.245, "c": 9.37}, "sites": [["Ag", "2a", 0.75, 0.25, 0], ["Ba", "2c", 0.25, 0.25, 0.3339], ["S", "2c", 0.25, 0.25, 0.8239], ["F", "2b", 0.75, 0.25, 0.5]], "relaxed_in": "r²SCAN", "starting_structure": "a calculated one from the Materials Project"}, "values": {"host_band_gap_eV": 3.36, "stable_charges": [0, -1], "transition_levels": [{"charges": "0/-1", "above_valence_band_eV": 0.07, "below_conduction_band_eV": 3.28, "kind": "shallow acceptor"}]}, "ground_state": {"method": "r²SCAN", "program": "our DFT code", "energy_above_hull_meV_per_atom": 0, "magnetic_order": "none"}, "notes_on_the_results": {"notes": ["VASP then ran DD-RSH-CAM on two of the defect's structures and on the perfect cell, with the atoms held. Those are the states that were stable in r²SCAN or might become so, and the hybrid hasn't tested any other charge. The valence-band top is the perfect cell's highest level, moved by r²SCAN's step from its k-point to the true top, and the gap of 3.4 eV is DD-RSH-CAM's by our DFT code. DD-RSH-CAM's share of exact exchange falls from 100% at short range to 21% at long range, which is the inverse of the crystal's electronic permittivity, and is half way between at 0.4 Å.", "As the Fermi level rises through the gap, the defect's charge goes from 0 to −1. (0/−1) is shallow: no deeper state of its hole was found, and a hydrogen-like model with a calculated band mass of 1.3 free-electron masses binds it by roughly 0.074 eV. No positive state was found to be stable in the gap.", "Counting from the valence-band top, the study from r²SCAN's energies, in HSE06's gap of 2.5 eV, has (0/−1) shallow, about 0.074 eV from the valence-band top by a hydrogen-like model.", "At a charge of −1, its 4 nearest S (at first 2.69 Å away) move about 0.05 Å outwards, and its 4 nearest Ag (at first 3.00 Å away) move about 0.2 Å inwards.", "In DD-RSH-CAM some of the charge is in a band at a charge of 0, so that state is left out.", "These further numbers aren't settled. A state at a charge of 0 isn't counted, since some of the charge is in a band. If it is counted, then by DD-RSH-CAM's own states, at 0 and −1, (0/−1) lies 0.50 eV above the valence-band top. The energy of so spread a hole depends on the cell. At its one k-point, the perfect crystal's highest filled level lies 0.15 eV below the valence-band top, and the hole gains up to 0.38 eV by exchange with itself."], "on_the_method": {"known_error": "This sort of defect wasn't checked systematically, but donors' levels deeper than 0.1 eV were 0.4 eV from measured ones on average, and anion vacancies' 0.2 eV."}}, "run_times": {"this_property": ["Our DFT code, r²SCAN DFPT permittivity and Born charges with their ground state (8 atoms, 100 k-points, further k-points of its own for the field's response): 61 s on 4 vCPUs (AMD EPYC).", "Our DFT code, RPA@r²SCAN dielectric matrix at one q-point with its ground state (8 atoms, 4 k-points, 704 empty bands, 150 eV screening cutoff): 6 s on 16 vCPUs (AMD EPYC).", "Our DFT code, DD-RSH-CAM single point (8 atoms, 64 k-points): 15 s on 16 vCPUs (AMD EPYC).", "Our DFT code, r²SCAN single point (8 atoms, 64 k-points): 4 s on 4 vCPUs (Intel Xeon 6975P-C).", "Our DFT code, HSE06 single point (8 atoms, 64 k-points): 10 s on 16 vCPUs (AMD EPYC).", "Our DFT code, r²SCAN single point with band energies (8 atoms, 147 k-points, bands at 4 k-points): 12 s on 4 vCPUs (Intel Xeon Platinum 8259CL).", "Our DFT code, r²SCAN DFPT Γ-point phonons, permittivity and Born charges with their ground state (8 atoms, 100 k-points, further k-points of its own for the field's response): 27 s on 16 vCPUs (AMD EPYC).", "pydefect, finite-size charge corrections, 6 runs: 2 to 4 s each on 4 vCPUs (Intel Xeon), summing to 17 s.", "Its runs, timed or not, include those on the perfect crystal, and the semilocal search for the defect's structures."]}}